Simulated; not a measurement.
{"formula": "YNi2GeSi", "space_group": "I4mm", "property": "optical response and colour of a metal", "method": {"name": "r²SCAN", "program": "dft", "known_error": "In our tests on 21 metals, its reflectance near 633 nm missed the measured one by 4 percentage points in the median, but by 19 to 28 in copper, TiN and AuAl₂, and in an earlier test by 38 in VN."}, "notes": ["The spectrum is that of independent particles, without local fields or spin–orbit coupling. The free electrons' damping isn't calculated, but taken as 0.1 eV. The transitions between bands are smeared by 0.1 eV, and their lifetimes, which would smooth peaks and dips, are left out.", "A reflectance is a flat surface's at normal incidence, and the colour is that of its mirror reflection in daylight. They and ε are means over polarisations. The film is free-standing and has that mean ε, and the sunlight is AM1.5G. The sphere is far smaller than the wavelength, and a value for a range is a mean over photon energy.", "The lowest plasmon is taken as the first energy at which ε₁ rises through zero with an ε₂ under 2, or under 5 if that zero is sharp. The strongest peak of energy loss can lie far higher. Over 8 eV ε₁ often grazes zero, so the plasmon can be many eV wide, and another zero could have counted. Its energy hasn't been tested against measurement."], "values": {"unscreened_plasma_energy_of_free_electrons_eV": 4.96, "least_unscreened_plasma_energy_over_polarisations_eV": 4.49, "polarisation_of_plasmon_and_onset": "along c", "lowest_plasmon_eV": 16.38, "interband_onset_eV": null, "reflectance_percent": {"450 nm": 39, "550 nm": 37, "633 nm": 44, "650 nm": 46}, "permittivity_at_633_nm": {"ε1": -0.55, "ε2": 10}, "interband_ε2": {"0.5 eV": 54, "0.75 eV": 37, "1 eV": 22, "1.25 eV": 14, "1.5 eV": 12, "2 eV": 9.5, "3 eV": 10, "5 eV": 8.4}, "plasmonic_quality_−ε1/ε2_at_633_nm": 0.06, "colour_CIELAB": {"L*": 68, "a*": 4, "b*": -1, "C*": 4}, "sunlight_absorbed_by_an_opaque_piece_percent": 44, "daylight_through_a_10_nm_film_percent": 41, "width_of_hyperbolic_range_eV": 0.0, "absorption_of_a_small_sphere_in_water_um2_per_um3": {"400 to 700 nm": 21, "700 to 1350 nm": 8.0}, "mean_interband_ε2_from_800_to_2500_nm": 26}, "structure": {"cell": {"a": 3.986, "c": 9.645}, "sites": [["Y", "2a", 0, 0, 0], ["Ni", "4b", 0, 0.5, 0.244], ["Ge", "2a", 0, 0, 0.3739], ["Si", "2a", 0, 0, 0.6307]], "relaxed_in": "r²SCAN", "starting_structure": "a calculated one from the Open Quantum Materials Database"}, "ground_state": {"method": "r²SCAN", "program": "dft", "energy_above_hull_meV_per_atom": 0, "magnetic_order": "none"}, "notes_on_the_results": {"notes": ["The free electrons' plasma energy is 4.96 eV (4.5 across c and 5.8 along c). The plasmon is given for light polarised along c, where the crystal conducts best. That polarisation's ε₁ first rises through zero at 2.05 eV, but with an ε₂ of 5.7 that is too damped to count as a plasmon. The lowest zero that is sharp, or has little loss, is the plasmon at 16.38 eV.", "Up to 8 eV, the mean ε₂ of the transitions between bands has a local peak of 10 at 5.9 eV. For light polarised along c, the ε₂ of the transitions between bands is already over 1 at 0.3 eV, the lowest energy that is looked at, so no onset is given. A clear window, in which it stays under 1 just above the plasmon, is looked for only where the plasmon lies under 5 eV.", "At 633 nm, depending on the polarisation, it reflects 45% across c and 41% along c, a contrast of 5 points by the unrounded values.", "Between 0.5 and 5 eV, a small sphere of it in water absorbs with its most prominent peak at 1.91 eV, where its cross-section for each volume is 22 μm² per μm³ and ε is −2.7 + 5.5i for the polarisation that absorbs most. By 5 eV that cross-section has risen further, to 43. The sphere's plasmon needs ε₁ near −3.5 and a small ε₂.", "From 1.88 eV to 2.05 eV, ε₁ is negative for one polarisation and positive for another, and that is the widest of several such stretches. But to count as hyperbolic it has to be larger in size than ε₂ in both, and no such range is 0.05 eV wide. Within that stretch it comes nearest at 2.04 eV, where ε is 0.35 + 12i across c and −0.21 + 5.6i along c."]}, "run_times": {"this_property": ["r²SCAN single point with independent-particle optics (5 atoms, 864 k-points, 73 bands, k·p interpolation between the k-points): 68 s on 4 vCPUs (AMD EPYC)."]}}